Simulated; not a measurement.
{"formula": "C13H19NO4S", "space_group": "P2_1", "property": "electric field gradients and quadrupole couplings", "method": {"name": "r²SCAN+rVV10", "program": "dft", "known_error": "In our tests on 74 crystals, 83 quadrupole couplings of various elements lay typically 10% from the measured ones, and within 25% four times in five, though small ones can be far off."}, "notes": ["The gradients are for atoms at rest. Vzz is the tensor's principal value of largest size. A coupling is the size of eQVzz/h, for the isotope's tabulated quadrupole moment Q (Stone, IAEA, INDC(NDS)-0833, 2021). A site's number counts its element's sites in the structure's order.", "Our tests had no ²H, and no ¹⁴N in a molecule. Where water or a CH₃, NH₃ or NH₄ group turns, a measured coupling is an average, and can be far smaller.", "The remaining notes are on the crystal's structure and ground state.", "In a crystal of molecules, the gap in r²SCAN+rVV10 was typically 35 to 45% narrower than by G₀W₀ in our tests."], "caution": "Some of these results are doubtful; see the notes after them.", "values": {"sites": {"C1": {"Vzz_1e21_V_per_m2": 4.31, "asymmetry": 0.13}, "C2": {"Vzz_1e21_V_per_m2": 3.45, "asymmetry": 0.2}, "C3": {"Vzz_1e21_V_per_m2": -0.64, "asymmetry": 0.64}, "C4": {"Vzz_1e21_V_per_m2": 5.3, "asymmetry": 0.15}, "C5": {"Vzz_1e21_V_per_m2": 2.86, "asymmetry": 0.95}, "C6": {"Vzz_1e21_V_per_m2": -0.55, "asymmetry": 0.9}, "C7": {"Vzz_1e21_V_per_m2": 0.83, "asymmetry": 0.31}, "C8": {"Vzz_1e21_V_per_m2": 1.21, "asymmetry": 0.81}, "C9": {"Vzz_1e21_V_per_m2": -0.67, "asymmetry": 0.95}, "C10": {"Vzz_1e21_V_per_m2": -0.68, "asymmetry": 0.79}, "C11": {"Vzz_1e21_V_per_m2": 0.8, "asymmetry": 0.56}, "C12": {"Vzz_1e21_V_per_m2": -1.05, "asymmetry": 0.73}, "C13": {"Vzz_1e21_V_per_m2": 2.43, "asymmetry": 0.43}, "H1": {"Vzz_1e21_V_per_m2": 2.75, "asymmetry": 0.03, "isotope": "2H", "quadrupole_coupling_size_MHz": 0.19, "highest_NQR_line_MHz": 0.144}, "H2": {"Vzz_1e21_V_per_m2": 2.69, "asymmetry": 0.08, "isotope": "2H", "quadrupole_coupling_size_MHz": 0.186, "highest_NQR_line_MHz": 0.143}, "H3": {"Vzz_1e21_V_per_m2": 2.69, "asymmetry": 0.09, "isotope": "2H", "quadrupole_coupling_size_MHz": 0.186, "highest_NQR_line_MHz": 0.143}, "H4": {"Vzz_1e21_V_per_m2": 2.65, "asymmetry": 0.07, "isotope": "2H", "quadrupole_coupling_size_MHz": 0.183, "highest_NQR_line_MHz": 0.14}, "H5": {"Vzz_1e21_V_per_m2": 2.7, "asymmetry": 0.06, "isotope": "2H", "quadrupole_coupling_size_MHz": 0.186, "highest_NQR_line_MHz": 0.143}, "H6": {"Vzz_1e21_V_per_m2": 2.79, "asymmetry": 0.05, "isotope": "2H", "quadrupole_coupling_size_MHz": 0.193, "highest_NQR_line_MHz": 0.147}, "H7": {"Vzz_1e21_V_per_m2": 2.82, "asymmetry": 0.03, "isotope": "2H", "quadrupole_coupling_size_MHz": 0.195, "highest_NQR_line_MHz": 0.148}, "H8": {"Vzz_1e21_V_per_m2": 2.76, "asymmetry": 0.01, "isotope": "2H", "quadrupole_coupling_size_MHz": 0.19, "highest_NQR_line_MHz": 0.143}, "H9": {"Vzz_1e21_V_per_m2": 2.75, "asymmetry": 0.02, "isotope": "2H", "quadrupole_coupling_size_MHz": 0.19, "highest_NQR_line_MHz": 0.143}, "H10": {"Vzz_1e21_V_per_m2": 2.76, "asymmetry": 0.03, "isotope": "2H", "quadrupole_coupling_size_MHz": 0.191, "highest_NQR_line_MHz": 0.144}, "H11": {"Vzz_1e21_V_per_m2": 2.8, "asymmetry": 0.03, "isotope": "2H", "quadrupole_coupling_size_MHz": 0.193, "highest_NQR_line_MHz": 0.146}, "H12": {"Vzz_1e21_V_per_m2": 2.72, "asymmetry": 0.03, "isotope": "2H", "quadrupole_coupling_size_MHz": 0.188, "highest_NQR_line_MHz": 0.142}, "H13": {"Vzz_1e21_V_per_m2": 2.84, "asymmetry": 0.04, "isotope": "2H", "quadrupole_coupling_size_MHz": 0.196, "highest_NQR_line_MHz": 0.149}, "H14": {"Vzz_1e21_V_per_m2": 2.78, "asymmetry": 0.01, "isotope": "2H", "quadrupole_coupling_size_MHz": 0.192, "highest_NQR_line_MHz": 0.145}, "H15": {"Vzz_1e21_V_per_m2": 2.81, "asymmetry": 0.03, "isotope": "2H", "quadrupole_coupling_size_MHz": 0.194, "highest_NQR_line_MHz": 0.147}, "H16": {"Vzz_1e21_V_per_m2": 2.82, "asymmetry": 0.03, "isotope": "2H", "quadrupole_coupling_size_MHz": 0.195, "highest_NQR_line_MHz": 0.148}, "H17": {"Vzz_1e21_V_per_m2": 2.59, "asymmetry": 0.03, "isotope": "2H", "quadrupole_coupling_size_MHz": 0.179, "highest_NQR_line_MHz": 0.136}, "H18": {"Vzz_1e21_V_per_m2": 2.8, "asymmetry": 0.01, "isotope": "2H", "quadrupole_coupling_size_MHz": 0.194, "highest_NQR_line_MHz": 0.146}, "H19": {"Vzz_1e21_V_per_m2": 2.68, "asymmetry": 0.04, "isotope": "2H", "quadrupole_coupling_size_MHz": 0.185, "highest_NQR_line_MHz": 0.141}, "O1": {"Vzz_1e21_V_per_m2": -17.8, "asymmetry": 0.35, "isotope": "17O", "quadrupole_coupling_size_MHz": 11.0, "highest_NQR_line_MHz": 3.22}, "O2": {"Vzz_1e21_V_per_m2": -17.8, "asymmetry": 0.96, "isotope": "17O", "quadrupole_coupling_size_MHz": 11.0, "highest_NQR_line_MHz": 2.93}, "O3": {"Vzz_1e21_V_per_m2": 12.2, "asymmetry": 0.21, "isotope": "17O", "quadrupole_coupling_size_MHz": 7.56, "highest_NQR_line_MHz": 2.25}, "O4": {"Vzz_1e21_V_per_m2": 12.1, "asymmetry": 0.19, "isotope": "17O", "quadrupole_coupling_size_MHz": 7.51, "highest_NQR_line_MHz": 2.24}, "N": {"Vzz_1e21_V_per_m2": -11.8, "asymmetry": 0.17, "Vzz_axis": "at 76° to its shortest bond (to C)", "isotope": "14N", "quadrupole_coupling_size_MHz": 5.85, "highest_NQR_line_MHz": 4.64}, "S": {"Vzz_1e21_V_per_m2": 4.62, "asymmetry": 0.44, "isotope": "33S", "quadrupole_coupling_size_MHz": 7.75, "highest_NQR_line_MHz": 4.0}}}, "structure": {"cell": {"a": 7.503, "b": 6.859, "c": 12.136, "beta": 97.77}, "sites": [["C", "2a", 0.0277, 0.0103, 0.3266], ["C", "2a", 0.062, 0.8146, 0.1575], ["C", "2a", 0.0888, 0.0135, 0.2126], ["C", "2a", 0.1115, 0.0978, 0.6431], ["C", "2a", 0.1849, 0.2572, 0.7295], ["C", "2a", 0.277, 0, 0.6113], ["C", "2a", 0.3054, 0.8546, 0.8077], ["C", "2a", 0.3793, 0.1587, 0.5521], ["C", "2a", 0.3892, 0.2088, 0.7488], ["C", "2a", 0.392, 0.9833, 0.7272], ["C", "2a", 0.4199, 0.4026, 0.2785], ["C", "2a", 0.4688, 0.2895, 0.6483], ["C", "2a", 0.4653, 0.2844, 0.8628], ["H", "2a", 0.013, 0.1224, 0.16], ["H", "2a", 0.0268, 0.1562, 0.3625], ["H", "2a", 0.0825, 0.8196, 0.0702], ["H", "2a", 0.1144, 0.9167, 0.3842], ["H", "2a", 0.1547, 0.706, 0.1988], ["H", "2a", 0.1672, 0.8947, 0.8159], ["H", "2a", 0.2302, 0.0548, 0.22], ["H", "2a", 0.2487, 0.8648, 0.5648], ["H", "2a", 0.2885, 0.2418, 0.4918], ["H", "2a", 0.305, 0.704, 0.779], ["H", "2a", 0.3451, 0.4772, 0.3368], ["H", "2a", 0.3402, 0.4059, 0.1962], ["H", "2a", 0.3819, 0.8601, 0.8908], ["H", "2a", 0.3852, 0.7745, 0.3399], ["H", "2a", 0.4357, 0.4429, 0.6354], ["H", "2a", 0.4327, 0.2499, 0.3039], ["H", "2a", 0.4325, 0.6908, 0.0916], ["H", "2a", 0.4791, 0.0884, 0.5079], ["H", "2a", 0.4842, 0.9335, 0.1386], ["O", "2a", 0.0451, 0.5666, 0.3909], ["O", "2a", 0.1549, 0.4431, 0.6795], ["O", "2a", 0.2547, 0.4879, 0.9844], ["O", "2a", 0.288, 0.1384, 0.022], ["N", "2a", 0.121, 0.2426, 0.8356], ["S", "2a", 0.2796, 0.2941, 0.9417]], "relaxed_in": "r²SCAN+rVV10", "starting_structure": "a measured one from the Crystallography Open Database"}, "ground_state": {"method": "r²SCAN+rVV10", "program": "dft", "energy_above_hull_meV_per_atom": 197, "magnetic_order": "none"}, "notes_on_the_results": {"notes": ["By Löwdin's projections, N's p orbital along the axis of Vzz holds 1.72 electrons, and the two across it 1.18 each on average. These counts move charge from anions to cations, so they compare only between sites with like neighbours, and to about 0.03 electron. In our tests such counts followed large changes of a gradient, but not always those of about 10%.", "Where the asymmetry is near 1, Vzz's sign and axis say little.", "The remaining notes are on the crystal's structure and ground state.", "Its volume ends 5% smaller than in the measured structure from which it began. The calculation leaves out thermal and zero-point expansion."]}, "run_times": {"this_property": ["r²SCAN+rVV10 single point with electric field gradients (76 atoms, 60 k-points): 33 s on 16 vCPUs (Intel Xeon).", "r²SCAN+rVV10 single point (76 atoms, 60 k-points): 65 s on 16 vCPUs (Intel Xeon).", "Together these used 26 vCPU-minutes."]}}